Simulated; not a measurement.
{"film": "amorphous In–Ga–Zn oxide (In:Ga:Zn = 2:1:1)", "defect": "one added H", "series": "Added H atoms in amorphous In–Ga–Zn oxide (In:Ga:Zn = 2:1:1), from site to site", "method": "Plane-wave PAW DFT in our DFT code, at the one k-point (¼, ¼, ¼) and at the film's own fixed lattice. r²SCAN found the structures, with the middle of a smooth cutoff at 330 eV in the searches and then at 540 eV. HSE06, DD-PBE0 and HISS are single points at those structures, at 510 eV. DD-PBE0 has 1/ε∞ = 0.267 of exact exchange, by the film's calculated ε∞, and HISS is a double range-separated hybrid. An even number of electrons was relaxed without spin, and then tested for a lower magnetic state in r²SCAN, but in the hybrids only at saddles with a narrow gap. \"HSE06, relaxed\" is no single point, but has each structure converged again in HSE06. At each charge DFT relaxed starting structures about the site, and for a full shell that stayed there a learned potential proposed more. The lowest form at the site was taken, which needn't be the lowest in the cell. Where hops were searched, it then settled, step by step, into any lower minimum that it reaches with its electrons kept, either over less than 0.2 eV or, if that minimum is no hop away, by a way no higher than its lowest hop. Values are for the settled form unless they say otherwise. H was searched throughout one sphere, of radius 3.5 Å about an O, so its forms lie at different places. At +1 it's a hydroxyl. At −1 it was searched as H⁻ on metal, and separately as a hydroxyl beside two electrons that metals trap within 4.2 Å of the H, and a level takes the lower of those in each method unless it says otherwise. That second search mostly began by drawing two metals together as the O between them made way. It had no learned potential, hops or settling, so how fast its form arises is unknown, and charge 0 wasn't started from it. A hop moves an O or H by over 1.5 Å to another site, or changes what an H is bonded to. It keeps any trapped electrons at every minimum and saddle on its way, and in r²SCAN has a barrier back of at least 0.15 eV. Its barrier is r²SCAN's highest saddle over the start, with no zero-point energy or correction for images. Where it has several, those within 0.1 eV of that one were tested too, and some lower ones, as where its prefactor is large. Its rate adds the waiting time over any of them that lengthens the wait by a quarter or more in some method. An untested one may still be the slowest. A rate is along that one way, and counts no time in any minimum but the start. A hop's end may fall further. A single hop may be undone, so these aren't the activation energies of diffusion. Climbing-image nudged elastic bands (NEBs) ran towards the likeliest neighbouring minima. A saddle was sought at each hump, and any that converged was relaxed down both sides, until saddles, or NEBs with no hump, joined the two ends, or a few rounds had run. The lowest hops found are given, with each sort of end in turn. Rates are from harmonic transition-state theory with quantum modes and no thermal expansion, times Skodje and Truhlar's tunnelling factor for a parabolic barrier. A prefactor is one saddle's rate divided by exp(−barrier/kT), so it includes the zero-point energy, which the barrier leaves out. Every method's rate has r²SCAN's prefactor, in which any other mode within 15 cm⁻¹ of zero counts as 15. The modes are the whole cell's, at the lower cutoff. Structures and charges are r²SCAN's. In, Ga and Zn count as bonded to O within 2.65, 2.35 and 2.5 Å, and to H within 2.45, 2.2 and 2.25. A bond to O is broken or made if it passes that by 0.15 Å on both sides. Coordinates are in Å from the O, the vacant site, the H or the middle of two H.", "film's_making": "The film is modelled by 8 cubic, periodic and stoichiometric cells of 171 atoms, with no surface and no hydrogen of their own. A learned potential cooled each from a melt, at 10 K/ps from 1,900 to 700 K, at no pressure. r²SCAN relaxed the cells to zero pressure, though a cube keeps a shear stress of about 1 GPa, and aged them: it put a vacancy (neutral, and +2) or a proton at each O, or a hydride beside each metal atom, relaxed, undid that and relaxed again, and kept any form that was over 0.04 eV lower with no O–O or metal–metal bond. A wider search can still find lower ones. A sputtered or ALD film isn't made so, and its structure may differ.", "known_errors": "At 34 sites r²SCAN's search was repeated with twice the effort and another seed. Of their 50 lowest barriers, 37 stayed within 0.05 eV. The rest moved by a median of 24%, and three several-fold, mostly as the defect began in another form. At the full cutoff and with opposite finite differences, 12 hops' r²SCAN prefactors moved by 0.08 of a decade (root mean square; 20%), but the harmonic approximation itself wasn't tested. Converged again in cells eight times as large, in r²SCAN at the lower cutoff, 61 barriers moved by 0.10 eV (root mean square; 12% of their mean), and most where the defect rearranges the film widely. Nine more had saddles whose filled level lay over r²SCAN's conduction edge or within 0.3 eV of it, and at least four of those ionised. Even with their electrons kept at the defect, the nine fell by 25% on average (17% in HSE06 at those structures), and two by over 75%. At the same structures, 31 r²SCAN barriers differed in VASP by 0.05 eV (root mean square; 6%). Against the RPA at the same structures, 36 barriers of defects with H were on average 12% lower in r²SCAN, and 7 to 8% in HSE06 and DD-PBE0, while HISS's scattered by 12%. For 24 of bare vacancies, the root mean square difference was 5% in HSE06 and DD-PBE0, 10% in r²SCAN and 14% in HISS. ", "lab_check": "We found no measurement of single hops in a film, or of H⁻'s, so only H⁺'s long-range diffusion was tested. For H⁺ in crystalline In₂O₃, HSE06's diffusivity at 450 °C was 6 times the measured one, within our bar of 30 times, but its activation energy was 44% (0.21 eV) too high, which misses our bar of 25%. In amorphous InGaZnO₄, HSE06's diffusivity (a geometric mean of eight cells) was off from four measured ones by a factor of 12 (from the logarithms' root mean square), within the bar of 30, being about 12 times too low at 100 °C and 19 times too high at 400. Its activation energy was 54% (0.44 eV) over the slope through those four, which misses the bar of 25%, and the other methods' were 46 to 68% over. The search was widened after the first comparison, in which HSE06 had a factor of 14 and 61%. The four are from one study, by way of a later paper's figure, of films rich in H whose ratio we took to be 1:1:1, and don't lie on one line: deuterium's slope up to 200 °C is 0.89 eV, and H's from 300 °C is 1.29. In crystalline ZnO, where we set no bar as measured slopes disagree, HSE06's diffusivity at 300 °C was about 85 times two measured ones, which traps may lower. Models of films' anneals and transistors' drift that were built on like calculations have missed their tests against measurements.", "cell": {"atoms": "In36 Ga18 Zn18 O99", "side_Å": 13.01, "film's_density_g/cm³": 6.1}, "site": "cell 2, site 152, an O that was chosen at random, apart from its cell's others", "charges": [{"charge": "+1", "start": {"hydrogen_is": "a hydroxyl", "hydrogen": [{"nearest_O_Å": 0.986, "next_O_Å": 1.8, "between_those_O_Å": 2.79, "nearest_O's_metals": "In at 2.22 Å (5 O), In at 2.30 Å (6 O), In at 2.45 Å (6 O)", "Bader_charge_e": 0.6}]}, "search": "15 relaxations at neighbouring places, 25 NEBs and 24 saddles", "hops": [{"hop": "the proton moves to another O", "saddles_on_the_way": 3, "H_moves_Å": [3.8], "film's_change": {"furthest_move": "Ga by 1.08 Å", "move_over_0.5_Å": "1 Ga and 2 O", "bonds_broken": "2 Ga–O and 1 Zn–O", "bonds_made": "1 Ga–O"}, "saddle": {"its_unstable_mode_moves_most": "H", "hydrogen": [{"nearest_O_Å": 1.218, "next_O_Å": 1.25, "between_those_O_Å": 2.42, "nearest_O's_metals": "In at 2.14 Å (5 O), In at 2.25 Å (6 O), In at 2.31 Å (6 O)", "Bader_charge_e": 0.59}], "atoms_within_3.5_Å_of_the_moving_H_xyz": "H 0.00 0.00 0.00; O -0.34 0.86 0.79; O -0.12 -0.96 -0.78; In -2.16 -0.11 -0.14; Ga 1.49 -1.77 -0.28; O 1.13 -1.51 1.66; In -0.24 2.49 -0.60; In -0.58 -0.41 2.70; O 2.83 -0.48 -0.06; O -2.04 1.50 -1.52; O 0.58 1.72 -2.33; O -2.18 -1.30 1.61; Zn -0.10 -1.73 -2.71; In 2.67 -0.07 2.11", "imaginary_wavenumber_cm⁻¹": 995}, "end": {"hydrogen_is": "a hydroxyl", "hydrogen": [{"nearest_O_Å": 0.992, "next_O_Å": 1.82, "between_those_O_Å": 2.79, "nearest_O's_metals": "Ga at 1.93 Å (5 O), In at 2.27 Å (6 O), Zn at 2.32 Å (5 O)", "Bader_charge_e": 0.61}]}, "end_over_the_start_eV": {"r²SCAN": -0.34, "HSE06": -0.4, "DD-PBE0": -0.4, "HISS": -0.44, "HSE06, relaxed": -0.41}, "barrier_eV": {"r²SCAN": 0.45, "HSE06": 0.4, "DD-PBE0": 0.41, "HISS": 0.37, "HSE06, relaxed": 0.4}, "barrier's_range_across_methods": {"eV": 0.08, "percent_of_their_mean": 20}, "zero-point_change_eV": -0.07, "rates": {"100 °C": {"prefactor_THz": 71.0, "log10_of_the_rate_per_second": {"r²SCAN": 7.8, "HSE06": 8.4, "DD-PBE0": 8.4, "HISS": 8.8, "HSE06, relaxed": 8.5}, "range_in_decades": 1.1, "H's_rate_over_D's": 4.9}, "250 °C": {"prefactor_THz": 24.0, "log10_of_the_rate_per_second": {"r²SCAN": 9.0, "HSE06": 9.5, "DD-PBE0": 9.5, "HISS": 9.8, "HSE06, relaxed": 9.5}, "range_in_decades": 0.8, "H's_rate_over_D's": 3.0}, "400 °C": {"prefactor_THz": 14.0, "log10_of_the_rate_per_second": {"r²SCAN": 9.8, "HSE06": 10.1, "DD-PBE0": 10.1, "HISS": 10.4, "HSE06, relaxed": 10.2}, "range_in_decades": 0.6, "H's_rate_over_D's": 2.3}}}, {"hop": "the proton moves to another O", "saddles_on_the_way": 3, "H_moves_Å": [3.74], "film's_change": {"furthest_move": "Ga by 1.13 Å", "move_over_0.5_Å": "2 Ga and 2 O", "bonds_broken": "3 Ga–O and 1 Zn–O", "bonds_made": "1 Ga–O and 1 Zn–O"}, "saddle": {"its_unstable_mode_moves_most": "H", "hydrogen": [{"nearest_O_Å": 1.193, "next_O_Å": 1.26, "between_those_O_Å": 2.41, "nearest_O's_metals": "Ga at 2.08 Å (5 O), In at 2.12 Å (6 O), In at 2.26 Å (6 O)", "Bader_charge_e": 0.59}], "atoms_within_3.5_Å_of_the_moving_H_xyz": "H 0.00 0.00 0.00; O 0.51 -0.99 0.42; O -0.81 0.97 -0.06; In -1.06 -0.39 1.92; Ga 1.05 -1.65 -1.48; O -0.60 -1.17 -2.09; In 2.26 -0.01 1.09; In -2.24 -0.27 -1.19; O 2.48 -0.48 -1.14; O 0.73 0.79 2.62; O -2.53 -1.30 0.66; In -0.63 2.42 -1.58; O 2.48 2.08 0.82", "imaginary_wavenumber_cm⁻¹": 857}, "end": {"hydrogen_is": "a hydroxyl", "hydrogen": [{"nearest_O_Å": 0.979, "next_O_Å": 1.95, "between_those_O_Å": 2.86, "nearest_O's_metals": "In at 2.19 Å (6 O), In at 2.22 Å (6 O), In at 2.47 Å (6 O)", "Bader_charge_e": 0.59}]}, "end_over_the_start_eV": {"r²SCAN": 0.33, "HSE06": 0.31, "DD-PBE0": 0.3, "HISS": 0.25, "HSE06, relaxed": 0.3}, "barrier_eV": {"r²SCAN": 0.7, "HSE06": 0.67, "DD-PBE0": 0.68, "HISS": 0.69, "HSE06, relaxed": 0.67}, "barrier's_range_across_methods": {"eV": 0.03, "percent_of_their_mean": 4}, "zero-point_change_eV": -0.09, "rates": {"100 °C": {"prefactor_THz": 49.0, "log10_of_the_rate_per_second": {"r²SCAN": 4.2, "HSE06": 4.6, "DD-PBE0": 4.5, "HISS": 4.4, "HSE06, relaxed": 4.6}, "range_in_decades": 0.4, "H's_rate_over_D's": 2.7}, "250 °C": {"prefactor_THz": 23.0, "log10_of_the_rate_per_second": {"r²SCAN": 6.6, "HSE06": 6.9, "DD-PBE0": 6.8, "HISS": 6.7, "HSE06, relaxed": 6.9}, "range_in_decades": 0.3, "H's_rate_over_D's": 2.2}, "400 °C": {"prefactor_THz": 15.0, "log10_of_the_rate_per_second": {"r²SCAN": 8.0, "HSE06": 8.2, "DD-PBE0": 8.1, "HISS": 8.0, "HSE06, relaxed": 8.2}, "range_in_decades": 0.2, "H's_rate_over_D's": 2.0}}}, {"hop": "the proton moves to another O", "saddles_on_the_way": 2, "H_moves_Å": [2.66], "film's_change": {"furthest_move": "O by 0.97 Å", "move_over_0.5_Å": "3 O", "bonds_broken": "2 Ga–O and 1 Zn–O", "bonds_made": "1 Zn–O"}, "saddle": {"its_unstable_mode_moves_most": "H", "hydrogen": [{"nearest_O_Å": 1.145, "next_O_Å": 1.33, "between_those_O_Å": 2.46, "nearest_O's_metals": "Ga at 1.83 Å (4 O), Ga at 1.90 Å (4 O)", "Bader_charge_e": 0.62}], "atoms_within_3.5_Å_of_the_moving_H_xyz": "H 0.00 0.00 0.00; O -1.06 0.32 0.29; O 1.29 -0.34 -0.01; Ga -0.51 0.78 1.97; In 0.52 -2.01 -1.37; O 0.29 -0.12 -2.52; In 2.01 0.97 -1.53; Ga -2.85 -0.11 -0.18; O 0.24 -2.82 0.55; In 1.69 -1.69 1.67; O 1.02 1.82 2.09; O 0.04 -0.71 2.93; O 1.19 2.77 -0.86; O -2.83 -1.98 -0.32", "imaginary_wavenumber_cm⁻¹": 698}, "end": {"hydrogen_is": "a hydroxyl", "hydrogen": [{"nearest_O_Å": 1.01, "next_O_Å": 1.6, "between_those_O_Å": 2.58, "nearest_O's_metals": "In at 2.19 Å (6 O), In at 2.29 Å (5 O), In at 2.35 Å (5 O)", "Bader_charge_e": 0.62}]}, "end_over_the_start_eV": {"r²SCAN": 0.08, "HSE06": -0.06, "DD-PBE0": -0.07, "HISS": -0.24, "HSE06, relaxed": -0.07}, "barrier_eV": {"r²SCAN": 0.73, "HSE06": 0.62, "DD-PBE0": 0.62, "HISS": 0.58, "HSE06, relaxed": 0.62}, "barrier's_range_across_methods": {"eV": 0.15, "percent_of_their_mean": 23}, "zero-point_change_eV": -0.06, "rates": {"100 °C": {"prefactor_THz": 30.0, "log10_of_the_rate_per_second": {"r²SCAN": 3.6, "HSE06": 5.1, "DD-PBE0": 5.1, "HISS": 5.6, "HSE06, relaxed": 5.1}, "range_in_decades": 2.0, "H's_rate_over_D's": 3.8}, "250 °C": {"prefactor_THz": 13.0, "log10_of_the_rate_per_second": {"r²SCAN": 6.1, "HSE06": 7.1, "DD-PBE0": 7.1, "HISS": 7.5, "HSE06, relaxed": 7.1}, "range_in_decades": 1.4, "H's_rate_over_D's": 2.6}, "400 °C": {"prefactor_THz": 8.5, "log10_of_the_rate_per_second": {"r²SCAN": 7.4, "HSE06": 8.3, "DD-PBE0": 8.3, "HISS": 8.6, "HSE06, relaxed": 8.3}, "range_in_decades": 1.1, "H's_rate_over_D's": 2.1}}}]}, {"charge": "−1", "start": {"hydrogen_is": "H on metal", "hydrogen": [{"nearest_O_Å": 2.535, "its_metals": "Ga at 1.60 Å (3 O), In at 2.14 Å (5 O)", "Bader_charge_e": -0.45}]}, "search": "22 relaxations at neighbouring places, 13 NEBs and 17 saddles", "ionising": "It can give electrons to the conduction band, as it becomes a hydroxyl. In r²SCAN the lowest such way found has its top 0.89 eV over the start. That is only an upper bound, and has no rate, since the band lies well over its true edge at this k-point.", "hops": [{"hop": "H moves among the metals", "saddles_on_the_way": 4, "H_moves_Å": [2.97], "film's_change": {"furthest_move": "O by 2.06 Å", "move_over_0.5_Å": "2 O and 1 Zn", "bonds_broken": "1 In–O and 1 Zn–O", "bonds_made": "1 In–O, 2 Ga–O and 1 Zn–O"}, "saddle": {"its_unstable_mode_moves_most": "H", "hydrogen": [{"nearest_O_Å": 2.234, "its_metals": "In at 1.82 Å (5 O), In at 1.88 Å (5 O)", "Bader_charge_e": -0.41}], "atoms_within_3.5_Å_of_the_moving_H_xyz": "H 0.00 0.00 0.00; In 1.50 -0.67 0.77; In -1.29 -0.35 -1.32; O 0.52 1.36 1.69; O -0.33 -2.21 -0.68; O -1.58 1.83 -0.55; Ga -0.28 2.59 0.60; O 2.28 0.88 -1.13; Zn -1.54 -2.44 0.86; O -2.85 -1.07 0.17; O -0.38 0.87 -2.91; In -0.72 0.34 2.97; O 2.39 -1.91 -0.68; In 1.03 2.33 -2.22; O -1.24 -1.65 2.67; O 3.06 0.43 1.65", "imaginary_wavenumber_cm⁻¹": 118}, "end": {"hydrogen_is": "H on metal", "hydrogen": [{"nearest_O_Å": 2.521, "its_metals": "In at 1.81 Å (5 O), In at 1.99 Å (5 O)", "Bader_charge_e": -0.43}]}, "end_over_the_start_eV": {"r²SCAN": 0.05, "HSE06": 0.04, "DD-PBE0": 0.05, "HISS": 0.16, "HSE06, relaxed": 0.04}, "barrier_eV": {"r²SCAN": 0.62, "HSE06": 0.52, "DD-PBE0": 0.53, "HISS": 0.54, "HSE06, relaxed": 0.52}, "barrier's_range_across_methods": {"eV": 0.1, "percent_of_their_mean": 18}, "zero-point_change_eV": -0.01, "other_saddles_that_slow_it": [{"over_r²SCAN's_highest_eV": {"r²SCAN": -0.15, "HSE06": 0.01, "DD-PBE0": 0.02, "HISS": 0.15}, "imaginary_wavenumber_cm⁻¹": 72, "zero-point_change_eV": -0.06, "prefactor_THz": {"100 °C": 19.0, "250 °C": 14.0, "400 °C": 12.0}}], "rates": {"100 °C": {"prefactor_THz": 5.7, "log10_of_the_rate_per_second": {"r²SCAN": 4.4, "HSE06": 5.5, "DD-PBE0": 5.4, "HISS": 4.0, "HSE06, relaxed": 5.5}, "range_in_decades": 1.5, "H's_rate_over_D's": 1.2}, "250 °C": {"prefactor_THz": 5.5, "log10_of_the_rate_per_second": {"r²SCAN": 6.8, "HSE06": 7.5, "DD-PBE0": 7.5, "HISS": 6.5, "HSE06, relaxed": 7.5}, "range_in_decades": 1.0, "H's_rate_over_D's": 1.1}, "400 °C": {"prefactor_THz": 5.4, "log10_of_the_rate_per_second": {"r²SCAN": 8.1, "HSE06": 8.6, "DD-PBE0": 8.6, "HISS": 7.9, "HSE06, relaxed": 8.6}, "range_in_decades": 0.8, "H's_rate_over_D's": 1.1}}, "notes": ["Its rates, and H's over D's (in r²SCAN), count the other saddle given too, while the barrier and the prefactor beside them are those of r²SCAN's highest alone. A height over it is from single points at both saddles, as the search left them, with spin tested only at a narrow gap. Relaxed HSE06 takes HSE06's."]}, {"hop": "H moves among the metals", "saddles_on_the_way": 3, "H_moves_Å": [2.69], "film's_change": {"furthest_move": "O by 2.27 Å", "move_over_0.5_Å": "6 O, 1 Ga and 1 In", "bonds_broken": "4 In–O and 1 Ga–O", "bonds_made": "3 In–O, 3 Ga–O and 1 Zn–O"}, "saddle": {"its_unstable_mode_moves_most": "H", "hydrogen": [{"nearest_O_Å": 2.261, "its_metals": "In at 1.85 Å (5 O), In at 2.01 Å (5 O)", "Bader_charge_e": -0.38}], "atoms_within_3.5_Å_of_the_moving_H_xyz": "H 0.00 0.00 0.00; In 0.54 1.76 -0.16; In -1.81 -0.64 0.58; O 1.98 0.38 1.03; O -1.73 0.93 -1.14; O -0.60 -1.92 1.76; O -2.04 1.32 1.51; O 2.19 -1.38 -1.47; Ga 2.80 -1.06 0.22; In 1.10 -1.14 2.77; Ga -1.57 0.21 -2.84; O 2.14 2.24 -1.36; O 0.51 2.98 1.60; Ga -0.73 2.10 2.61; O 2.10 -2.38 1.38", "imaginary_wavenumber_cm⁻¹": 91}, "end": {"hydrogen_is": "H on metal", "hydrogen": [{"nearest_O_Å": 2.68, "its_metals": "In at 1.83 Å (4 O), In at 2.29 Å (4 O)", "Bader_charge_e": -0.43}]}, "end_over_the_start_eV": {"r²SCAN": -0.09, "HSE06": -0.02, "DD-PBE0": 0.0, "HISS": 0.16, "HSE06, relaxed": -0.01}, "barrier_eV": {"r²SCAN": 0.75, "HSE06": 0.71, "DD-PBE0": 0.72, "HISS": 0.8, "HSE06, relaxed": 0.71}, "barrier's_range_across_methods": {"eV": 0.09, "percent_of_their_mean": 13}, "zero-point_change_eV": -0.04, "rates": {"100 °C": {"prefactor_THz": 17.0, "log10_of_the_rate_per_second": {"r²SCAN": 3.1, "HSE06": 3.6, "DD-PBE0": 3.6, "HISS": 2.4, "HSE06, relaxed": 3.7}, "range_in_decades": 1.3, "H's_rate_over_D's": 1.3}, "250 °C": {"prefactor_THz": 14.0, "log10_of_the_rate_per_second": {"r²SCAN": 5.9, "HSE06": 6.3, "DD-PBE0": 6.2, "HISS": 5.4, "HSE06, relaxed": 6.3}, "range_in_decades": 0.9, "H's_rate_over_D's": 1.2}, "400 °C": {"prefactor_THz": 12.0, "log10_of_the_rate_per_second": {"r²SCAN": 7.5, "HSE06": 7.8, "DD-PBE0": 7.7, "HISS": 7.1, "HSE06, relaxed": 7.8}, "range_in_decades": 0.7, "H's_rate_over_D's": 1.1}}}]}], "note_on_the_runs": "A run of rough relaxations has up to four, with the time of all and the steps of the longest.", "run_times": ["rough r²SCAN relaxations of a search, in our DFT code, 10 runs (172 atoms): 202 to 736 s each on 8 vCPUs (AMD EPYC).", "rough r²SCAN bands, with their saddles and descents, in our DFT code, 38 runs (172 atoms): 219 to 1,967 s each on 8 vCPUs (AMD EPYC, Intel Xeon).", "r²SCAN saddle search and single point, in our DFT code, 6 runs (172 atoms): 273 to 324 s each on 8 vCPUs (AMD EPYC).", "single points in HSE06, DD-PBE0, HISS, with the search for lower states, in our DFT code, 10 runs (172 atoms): 39 to 60 s each on one H200.", "HSE06 saddle search and single point, in our DFT code (172 atoms): 35 s on one H100.", "r²SCAN relaxation and single point, in our DFT code, 5 runs (172 atoms): 228 to 292 s each on 8 vCPUs (AMD EPYC).", "HSE06 relaxation and single point, in our DFT code, 5 runs (172 atoms): 21 to 29 s each on one H200.", "the whole cell's rough r²SCAN force constants, by finite differences, in our DFT code, 7 runs (172 atoms): 163 to 206 s each on one H200.", "HSE06 saddle search and single point, in our DFT code, 4 runs (172 atoms): 30 to 42 s each on one H200.", "the whole cell's rough r²SCAN force constants, by finite differences, in our DFT code, 3 runs (172 atoms): 173 to 212 s each on one H100.", "single points in r²SCAN, HSE06, DD-PBE0, HISS, with the search for lower states, in our DFT code, 5 runs (172 atoms): 41 to 61 s each on one H100."]}